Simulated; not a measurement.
{"formula": "CeIn2GaBr6", "space_group": "P2_1/c", "property": "orbital make-up of the electronic states", "method": {"name": "r²SCAN+U (U = 1 eV on Ce), with Löwdin's projections of the states", "program": "dft", "known_error": "We haven't tested it with a U on an f shell, and without a U another choice of orbitals often changes a share by 10 to 60% of itself, and typically moves a centre by 0.1 eV, or by 0.3 for an early metal's d and 0.7 for a metal's p."}, "notes": ["The DFT code projects the states on free atoms' orbitals, made orthogonal by Löwdin's method, and our own script averages over energy, so counts and shares are approximate.", "A shell's centre is the mean energy of the middle 80% of its filled states, over all its element's atoms, and its marks are the means around their 10% and 90% points. Its count includes its share of the bonds, so a formally empty shell has one too.", "Energies are from the valence-band top, and states are counted down to −12 eV, or −17 for Ce 5d, In 5s, In 5p, Ga 4s, Ga 4p and Br 4p. A shell may have gaps between its marks, so its centre is a mean and needn't be a level. Weight in a distant band can pull a mark far out, and the centre too.", "The U lowers the filled states of the shell that it acts on and raises the empty ones, so these figures depend on its size.", "The shares of the highest filled and the lowest empty state are means over any states that are degenerate with them. Those within 0.3 eV can differ, since a flatter band nearby can outweigh that state.", "The rest of the states lies in shells that aren't named, such as most elements' outer s, or in no orbital, as between the atoms. Most metals' empty p shells aren't projected on, so their neighbours' counts and shares take in part of that weight.", "The d shell of Ce is wide enough to take in part of the neighbours' states, so its weight in the filled states can be too high.", "These states are calculated without spin–orbit coupling, which would split Br 4p, Ce 4f and In 5p.", "The remaining notes are on the crystal's structure and ground state.", "In our tests on UO₂, CeO₂ and CeF₃, the gap in r²SCAN+U was about 1 to 3 eV too narrow (against the measured gaps in Chen and Kaltsoyannis, J. Phys. Chem. C 126, 11426, 2022; Lukens et al., Chemical Science, 2023; and Itoh et al., Journal of Luminescence, 2009).", "r²SCAN+U can choose the wrong magnetic order, or give one to a crystal that really has none."], "caution": "The crystal's structure or ground state is in some doubt; see the notes after the results.", "values": {"filled_shells": {"Ce 5d": {"electrons_per_atom": 1.6, "centre_eV": null, "lower_mark_eV": null, "upper_mark_eV": -1.5}, "Ce 4f": {"electrons_per_atom": 1.2, "centre_eV": -0.12, "lower_mark_eV": -1.7, "upper_mark_eV": 0.0}, "In 5s": {"electrons_per_atom": 1.9, "centre_eV": -2.41, "lower_mark_eV": -4.4, "upper_mark_eV": -0.4}, "In 5p": {"electrons_per_atom": 0.8, "centre_eV": null, "lower_mark_eV": null, "upper_mark_eV": -1.7}, "Ga 4s": {"electrons_per_atom": 1.9, "centre_eV": -3.27, "lower_mark_eV": -5.0, "upper_mark_eV": -0.6}, "Ga 4p": {"electrons_per_atom": 0.9, "centre_eV": null, "lower_mark_eV": null, "upper_mark_eV": -2.1}, "Br 4p": {"electrons_per_atom": 5.3, "centre_eV": -2.39, "lower_mark_eV": -3.7, "upper_mark_eV": -1.3}}, "shares_within_0.3_eV_of_the_valence_band_top_percent": {"Ce 4f": 99}, "shares_within_0.3_eV_of_the_conduction_band_bottom_percent": {"Ce 4f": 95, "Br 4p": 3, "Ga 4p": 1, "the rest": 1}, "shares_of_the_highest_filled_state_percent": {"Ce 4f": 97, "In 5s": 2, "Br 4p": 1}, "shares_of_the_lowest_empty_state_percent": {"Ce 4f": 94, "Ga 4p": 2, "Br 4p": 2, "the rest": 1}, "other_spins_edge_below_the_valence_band_top_eV": 0.33, "other_spins_edge_above_the_conduction_band_bottom_eV": 0.82, "top_and_bottom_have_opposite_spins": false}, "structure": {"cell": {"a": 7.567, "b": 8.462, "c": 13.026, "beta": 121.62}, "sites": [["Ce", "2a", 0, 0, 0], ["In", "4e", 0.299, 0.0894, 0.7646], ["Ga", "2d", 0.5, 0, 0.5], ["Br", "4e", 0.1023, 0.0484, 0.2476], ["Br", "4e", 0.2318, 0.7038, 0.0689], ["Br", "4e", 0.3731, 0.1706, 0.0486]], "relaxed_in": "r²SCAN+U (U = 1 eV on Ce)", "starting_structure": "a calculated one from the Alexandria database"}, "ground_state": {"method": "r²SCAN+U", "program": "dft", "energy_above_hull_meV_per_atom": 66, "magnetic_order": "ferromagnetic", "kind_of_order_is_decided_in_this_method": false}, "notes_on_the_results": {"notes": ["Part of Ce 5d lies far down, among the s bands, which pull its lower mark down to −13.7 eV, and can pull its centre too, which comes out at −3.90 eV, so neither is given as a value.", "Part of In 5p lies far down, among the s bands, which pull its lower mark down to −14.5 eV, and can pull its centre too, which comes out at −4.06 eV, so neither is given as a value.", "Part of Ga 4p lies far down, among the s bands, which pull its lower mark down to −14.5 eV, and can pull its centre too, which comes out at −4.44 eV, so neither is given as a value.", "The remaining notes are on the crystal's structure and ground state.", "The magnetic order is undecided, since the lowest states are too close to rank with confidence. The spins lie 7.6 Å or more apart and hardly couple, so they would be paramagnetic at all but the lowest temperatures.", "The electrons with a U may settle in several states, and this is the lowest that a search found in this cell."]}, "run_times": {"this_property": ["r²SCAN+U single point with density of states (20 atoms, 36 k-points, 280-point k-mesh for the density of states, spin-polarised): 2.8 min on 16 vCPUs (Intel Xeon)."]}}